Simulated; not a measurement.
{"formula": "RbBeSnCl5", "space_group": "C2/c", "property": "band gap", "method": {"name": "HSE06, without phonons or spin–orbit coupling, but for the values that name the coupling", "program": "dft", "known_error": "In our tests on 31 oxides and halides of Zn, Cd, Ga, In, Ge, Sn or Sb, HSE06's gap was nearly always narrower than the measured one, by 0.55 eV on average."}, "notes": ["The change that spin–orbit coupling makes to the gap is from HSE06 made self-consistent with it.", "Coordinates of k are in the reciprocal axes of the conventional cell."], "values": {"band_gap_eV": 3.56, "gap_type": "indirect", "valence_top_at": "zone-boundary point k = (0, 1, 0)", "conduction_bottom_at": "Γ", "least_direct_gap_eV": 3.81, "least_direct_gap_at": "zone-boundary point k = (0.5, 0.5, 0)", "band_gap_with_spin_orbit_eV": 3.5, "least_direct_gap_with_spin_orbit_eV": 3.75}, "structure": {"cell": {"a": 8.85, "b": 12.005, "c": 9.508, "beta": 115.33}, "sites": [["Rb", "4e", 0, 0.362, 0.25], ["Be", "4e", 0, 0.6905, 0.25], ["Sn", "4a", 0, 0, 0], ["Cl", "4e", 0, 0.1037, 0.25], ["Cl", "8f", 0.1162, 0.2151, 0.6479], ["Cl", "8f", 0.1667, 0.4082, 0.9243]], "relaxed_in": "r²SCAN+rVV10", "starting_structure": "a calculated one from the Alexandria database"}, "ground_state": {"method": "r²SCAN+rVV10", "program": "dft", "energy_above_hull_meV_per_atom": 75, "band_gap_eV": 2.99, "band_gap_with_spin_orbit_eV": 2.94, "magnetic_order": "none"}, "run_times": {"this_property": ["HSE06 single point with band energies (16 atoms, 3×3×3 k-mesh, bands at 5 k-points): 29 s on 16 vCPUs (Intel Xeon).", "HSE06 single point (16 atoms, 12 k-points): 16 s on 16 vCPUs (Intel Xeon).", "HSE06+SOC single point (16 atoms, 12 k-points): 59 s on 16 vCPUs (Intel Xeon).", "Together these used 28 vCPU-minutes."]}}